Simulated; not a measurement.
{"formula": "CoPtTaO6", "space_group": "P4_2nm", "property": "Bader charges", "method": {"name": "r²SCAN+U (U = 2.3 eV on Co), with Bader's analysis of the density", "program": "our DFT code", "known_error": "In our tests on over 100 crystals, our DFT code's and VASP's mean charges of an element differed by 0.01 e in the median, and by about 0.3 e at most, in perchlorates, where our DFT code's match a calculation with all the electrons."}, "notes": ["A Bader charge is not an oxidation state: in a salt it's usually smaller, and in an alloy it also counts how the atoms share the space.", "Our own script averages the atoms' charges, and gives any maximum of the density on a bond between two like atoms of a non-metal or metalloid to those atoms.", "The values leave out spin–orbit coupling.", "The remaining notes are on the crystal's structure and ground state.", "In a compound of low-spin Fe, Co or Ni without moments, the gap in r²SCAN+U can be too wide as well as too narrow."], "values": {"mean_charges_e": {"Co": 1.59, "Pt": 1.71, "Ta": 3.04, "O": -1.06}, "mean_basin_volumes_Å3": {"Co": 7.3, "Pt": 12.3, "Ta": 8.9, "O": 10.9}}, "structure": {"cell": {"a": 4.571, "c": 9.012}, "sites": [["Co", "2a", 0, 0, 0], ["Pt", "2a", 0, 0, 0.3357], ["Ta", "2a", 0, 0, 0.665], ["O", "4c", 0.1903, 0.1903, 0.1615], ["O", "4c", 0.1915, 0.1915, 0.8353], ["O", "4c", 0.2068, 0.2068, 0.5069]], "relaxed_in": "r²SCAN+U (U = 2.3 eV on Co)", "starting_structure": "a calculated one from the Alexandria database"}, "ground_state": {"method": "r²SCAN+U", "program": "our DFT code", "energy_above_hull_meV_per_atom": 46, "magnetic_order": "none"}, "run_times": {"this_property": ["Our DFT code, r²SCAN+U single point with Bader charges (18 atoms, 192 k-points): 88 s on 4 vCPUs (Intel Xeon)."]}}